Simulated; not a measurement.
{"formula": "Fe2WAl", "space_group": "P4/mmm", "property": "electric field gradients and quadrupole couplings", "method": {"name": "r²SCAN", "program": "dft", "known_error": "In our tests on 74 crystals, none a known magnet or with a U, 83 quadrupole couplings lay typically 10% from the measured ones, but small ones can be far off, and in four salts with nearly degenerate d orbitals Fe's Mössbauer splittings were mostly 1.6 to 3 times too large."}, "notes": ["The gradients are for atoms at rest. Vzz is the tensor's principal value of largest size. A coupling is the size of eQVzz/h, for the isotope's tabulated quadrupole moment Q (Stone, IAEA, INDC(NDS)-0833, 2021).", "Spin–orbit coupling is left out, which can move the gradients at and beside W. In our tests it moved some heavy elements' by next to nothing, and Bi's in Bi₂Se₃ by over half.", "We haven't compared a gradient at W with measurement, so the known error doesn't cover it.", "The gradients are those of the magnetic state, whose order, uneven filling of the orbitals or slight distortion can give a site a gradient or an asymmetry that the structure's symmetry forbids. Where it makes a site's atoms differ, the largest is given. An NQR line leaves out the hyperfine field of that order, which would split it.", "The remaining notes are on the crystal's structure and ground state.", "r²SCAN puts the magnetic metals Cr, Fe and Co too low in energy beside many of their compounds, so one that has been made can seem unstable, most of all where that element is among its competing phases.", "r²SCAN can give a metal moments that are too large, or that the real one lacks, and can choose the wrong order."], "caution": "Some of these results are doubtful; see the notes after them.", "structure": {"cell": {"a": 2.937, "c": 6.037}, "sites": [["Fe", "2g", 0, 0, 0.2547], ["W", "1c", 0.5, 0.5, 0], ["Al", "1d", 0.5, 0.5, 0.5]], "relaxed_in": "r²SCAN", "starting_structure": "a calculated one from the Open Quantum Materials Database"}, "values": {"sites": {"Fe": {"Vzz_1e21_V_per_m2": -1.85, "asymmetry": 0.0}, "W": {"Vzz_1e21_V_per_m2": 12.0, "asymmetry": 0.0}, "Al": {"Vzz_1e21_V_per_m2": -0.74, "asymmetry": 0.0, "Vzz_axis": "along c", "isotope": "27Al", "quadrupole_coupling_size_MHz": 2.64, "highest_NQR_line_MHz": 0.791}}}, "ground_state": {"method": "r²SCAN", "program": "dft", "energy_above_hull_meV_per_atom": 134, "magnetic_order": "antiferromagnetic"}, "notes_on_the_results": {"notes": ["By Löwdin's projections, Al's p orbital along the axis of Vzz holds 0.96 electrons, and the two across it 0.83 each on average. These counts move charge from anions to cations, so they compare only between sites with like neighbours, and to about 0.03 electron. In our tests an imbalance of under 0.2 electron followed the gradient poorly.", "At Fe and W, a coarser mesh of k-points may change the gradient by up to a quarter, or by 0.04 × 10²¹ V/m² where it is small.", "The remaining notes are on the crystal's structure and ground state.", "Another structure of this formula, one from the Materials Project in space group Fm-3m, lies 70 meV per atom below the crystal."]}, "run_times": {"this_property": ["r²SCAN single point with electric field gradients, 2 runs (8 atoms, spin-polarised): 20 s (1,944 k-points) and 43 s (4,000 k-points) on 16 vCPUs (AMD EPYC).", "r²SCAN single point (8 atoms, 800 k-points, spin-polarised): 33 s on 4 vCPUs (AMD EPYC).", "Together these used 19 vCPU-minutes."]}}